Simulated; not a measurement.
{"property": "formation energy and charge levels of a defect in a 2D semiconductor or insulator", "host": "monolayer WSe₂ (2H) under 2% biaxial compression", "formula": "WSe2", "defect": "an interstitial of C inside the layer", "symbol": "C_i", "series": ["Interstitials in monolayer WSe₂ under 2% biaxial compression, with what is put in changing", "C_i in monolayer WSe₂, with the biaxial strain changing"], "method": "Plane-wave PAW DFT in our DFT code, on a free-standing monolayer that repeats only in its plane, with no symmetry and no vibrations. r²SCAN+rVV10 made 70 rough relaxations in a cell of 48 sites at one k-point, from different sites, remade bonds, random moves and net spins, and from the lowest neutral shapes among 120 relaxations in a learned potential. The search had no starts from the learned potential PET-MAD. In 3,051 other cases its starts gave a neutral form over 0.1 eV (4% of a typical gap) below the other first starts' in 1.0%, and such a form of another defect in 2.4%. That test covered only neutral states. r²SCAN+rVV10 relaxed the lowest few at each charge in the main cell of 108 sites at Γ, and HSE06, which has no dispersion here, relaxed the lowest few of those, and each charge's shape at the next. r²SCAN+rVV10 also tried HSE06's lowest. rev-vdW-DF2 relaxed only r²SCAN+rVV10's lowest, or failing that HSE06's. Each of these three functionals has its own lattice, which is strained and held. Forces were brought under 0.025 eV/Å. The charges from −2 to +2 were tried. The screened hybrid is a single point on HSE06's structure. It is r²SCAN with a share of exact exchange that follows the sheet's calculated screening, from 7% at short range to 100% at long range. Spin–orbit coupling is only in the values that name it, which are single points with any moment along the normal. Each listed charge's lowest state in the main cell was tested by our DFT code's search for lower electronic states. A charged cell is corrected to a lone defect by our own form of the dielectric-slab correction (after Komsa and others, Phys. Rev. X 4, 031044), with r²SCAN+rVV10's static polarisabilities and the far atoms' potentials.", "lab_check_and_known_error": "This kind missed its lab check for levels, sites and ionisation energies, and passed it for the type of doping. The levels were measured by tunnelling in Mo and W dichalcogenides on substrates, while these sheets are free, and are themselves uncertain by 0.1 to 0.35 eV. With spin–orbit shifts added, HSE06's one-electron levels missed 21 measured depths by 0.30 eV on average (14% of the gap, against a mark of 10%), mostly by being shallower, and ordered 87% of clearly different pairs rightly. Its charge transition levels missed 12 by 0.29 eV (15%), the screened hybrid's by 0.27 (14%), and both ordered only 55% rightly. HSE06 had the measured type of doping in 24 of 26 cases, and the site, shape or spin in 10 of 14, some of them measured on thicker crystals, and two hosts' ionisation energies missed by 3% on average. Before doubtful measurements were set aside those were 25 of 29, 10 of 15 and, for three hosts, 6%. No formation energy was checked against a measurement. In r²SCAN+rVV10, and mostly in Mo and W dichalcogenides, a cell about twice as large moved formation energies and levels by 0.02 eV on average (under 1% of the mean energy or gap), though a shallow carrier's can move by 0.2. In that functional VASP repeated 49 formation energies to 0.02 eV on average (0.7% of their mean size), and 99 levels to under 0.01 eV (0.3% of the gap). In 59 cases from across this kind, a search with three times the starts found an HSE06 state that was over 0.1 eV lower (4% of a typical gap) at 10 of 195 charges, by up to 0.85 eV, though at none in a Mo or W dichalcogenide.", "definitions": "A defect counts as named while its guests stay near their sites and no other atom leaves its own by most of a bond. Other defects of the same atoms, such as swaps, weren't searched in full. Charge transition levels are thermodynamic, between the lowest shapes and spins found at each charge, and include the weakly screened energy of charging a sheet in vacuum. Of the band gaps, only the screened hybrid's and G₀W₀'s have that energy too, so a level just beyond another method's edge (a negative depth) can be inside a free sheet's gap. The screened hybrid's depths can be a few tenths of an eV too large, as its gap is mostly wider than G₀W₀'s and lacks spin–orbit coupling. A substrate or a dielectric would narrow the gap, and make donors and acceptors shallower. A carrier spreads over the cell if its mean weight on the outer half of the atoms is over 60% of that on all. A charge that is only such a carrier isn't counted, and a method that doesn't hold a charge has no value for its levels. A defect that is positive at mid-gap acts as a donor, and one that is negative as an acceptor, while a neutral one may still be a deep trap. There two charges are given where a level lies within 0.1 eV, and a neutral defect's spread carrier counts as given up. The screening length is 2π times the in-plane polarisability. One-electron levels are Kohn–Sham eigenvalues above that method's valence band, aligned by the far atoms with no charge correction. They're among the ten bands on either side of the last filled one, less those that spread over the cell. Without spin or spin–orbit coupling each holds two electrons. HSE06's solid reservoirs have r²SCAN+rVV10's cells, which are scaled to its own minimum unless they hold layers, chains or molecules. In a limit that is rich in one of the host's elements, the monolayer sets the other's, and no further compound is considered. A method in which the monolayer is unstable against its elements has no such limits. Heights count from the bent sheet, and nearest atoms are in Å from the defect's middle, with z along the normal. Moments are Hirshfeld's. A small v is a vacancy.", "notes": ["In HSE06 and r²SCAN+rVV10 neutral C_i is metastable, since the same atoms are lower as another defect, which is described at the end. No barrier between them was calculated, and no other neutral value is of that form.", "In HSE06 the level to the charge +2 lies well inside the valence band, and isn't listed.", "At the charge -1, r²SCAN+rVV10 didn't hold a further electron at the defect.", "At the charge -2, r²SCAN+rVV10 didn't hold a further electron at the defect."], "host_values": {"lattice_constants_Å": {"HSE06": [3.221], "r²SCAN+rVV10": [3.233], "rev-vdW-DF2": [3.238]}, "bonds_in_HSE06_Å": {"W–Se": [2.51]}, "band_gap_eV": {"HSE06": 2.15, "screened hybrid": 2.67, "r²SCAN+rVV10": 1.77, "rev-vdW-DF2": 1.55, "r²SCAN+rVV10 with spin–orbit coupling": 1.42}, "valence_band_from_the_vacuum_eV": {"HSE06": -5.4, "screened hybrid": -5.7, "r²SCAN+rVV10": -5.26, "rev-vdW-DF2": -5.24, "r²SCAN+rVV10 with spin–orbit coupling": -5.03}, "static_screening_length_in_r²SCAN+rVV10_Å": 43.5, "formation_energy_eV_per_formula_unit": {"HSE06": -1.9, "r²SCAN+rVV10": -1.58, "rev-vdW-DF2": -1.44}}, "formation_energy_when_neutral_eV": {"caution": "Some of these results are doubtful; see the notes after them.", "from graphite": {"HSE06": 4.22, "r²SCAN+rVV10": 4.07, "rev-vdW-DF2": 3.78}, "notes_on_the_results": {"caution": ["At the charge 0 the same atoms were 1.0 eV lower as another defect, in HSE06, which isn't counted."]}}, "energy_released_as_the_free_neutral_atom_joins_the_sheet_eV": {"HSE06": 3.47, "r²SCAN+rVV10": 3.64, "rev-vdW-DF2": 4.03}, "charge_with_the_Fermi_level_at_mid_gap": {"HSE06": "0", "screened hybrid": "0", "r²SCAN+rVV10": "0", "rev-vdW-DF2": "0"}, "charges_stable_within_the_gap": {"HSE06": [0], "screened hybrid": [1, 0]}, "charge_transition_levels": [{"transition": "(+1/0)", "caution": "Some of these results are doubtful; see the notes after them.", "from_the_vacuum_eV": {"HSE06": -5.43, "screened hybrid": -5.42, "r²SCAN+rVV10": -5.41, "rev-vdW-DF2": -5.42, "r²SCAN+rVV10 with spin–orbit coupling": -5.37}, "above_the_valence_band_eV": {"HSE06": -0.02, "screened hybrid": 0.28, "r²SCAN+rVV10": -0.14, "rev-vdW-DF2": -0.19, "r²SCAN+rVV10 with spin–orbit coupling": -0.35}, "below_the_conduction_band_eV": {"HSE06": 2.17, "screened hybrid": 2.39, "r²SCAN+rVV10": 1.91, "rev-vdW-DF2": 1.73, "r²SCAN+rVV10 with spin–orbit coupling": 1.77}, "notes_on_the_results": {"caution": ["At the charge 0 the same atoms were 1.0 eV lower as another defect, in HSE06, which isn't counted."]}}], "agreement_of_the_methods": "HSE06, r²SCAN+rVV10 and rev-vdW-DF2 agree on the sign of the formation energy from the elements, and span 0.44 eV, or 10% of the largest. HSE06, screened hybrid, r²SCAN+rVV10 and rev-vdW-DF2 agree on its charge at mid-gap. From the vacuum, the 4 functionals' (+1/0) levels span 0.02 eV, or 1% of HSE06's gap.", "states": [{"charge": 1, "method": "HSE06", "net_spin_μB": 1, "structure": "One C lies in the sheet's middle plane, in a hollow, with 3 W at 1.97, 2.07 and 2.10 Å.", "largest_moments_μB": ["W 0.17", "W 0.17", "C 0.11", "W 0.06"], "Bader_charges_e": ["C -0.86"], "one_electron_levels_in_the_gap_eV": {"HSE06": ["0.08: up, filled, 46% on W, 45% on Se, 10% on C", "0.75: down, empty, 44% on W, 43% on Se, 13% on C"], "r²SCAN+rVV10 with spin–orbit coupling": ["0.20: empty"]}, "charge_correction_eV": 0.78, "nearest_atoms": ["C 0.00 0.00 0.00", "W 1.72 -0.95 0.00", "W -1.90 -0.83 0.00", "W -0.19 2.09 0.00", "Se -0.13 -1.74 1.67", "Se -0.13 -1.74 -1.67", "Se 1.49 1.04 1.67", "Se 1.49 1.04 -1.67", "Se -1.85 1.10 1.70", "Se -1.85 1.10 -1.70", "W -0.13 -3.60 0.00", "W 3.09 1.97 0.00"]}, {"charge": 0, "method": "HSE06", "net_spin_μB": 0, "structure": "One C lies in the sheet's middle plane, in a hollow, with 3 W at 2.04 Å.", "Bader_charges_e": ["C -0.84"], "one_electron_levels_in_the_gap_eV": {"HSE06": [], "r²SCAN+rVV10 with spin–orbit coupling": []}, "nearest_atoms": ["C 0.00 0.00 0.00", "W 0.00 2.04 0.00", "W 1.77 -1.02 0.00", "W -1.77 -1.02 0.00", "Se 1.65 0.95 -1.67", "Se 0.00 -1.91 1.67", "Se 0.00 -1.91 -1.67", "Se 1.65 0.95 1.67", "Se -1.65 0.96 -1.67", "Se -1.65 0.96 1.67", "W 0.00 -3.76 0.00", "W 3.26 1.88 0.00", "W -3.26 1.88 0.00"]}], "lowest_neutral_shapes_of_the_search": [{"method": "r²SCAN+rVV10, roughly, in the small cell", "above_the_lowest_eV": 0.0, "net_spin_μB": 0, "structure": "One C lies in the sheet's middle plane, in a hollow, with 3 W at 2.05 Å."}, {"method": "r²SCAN+rVV10, roughly, in the small cell", "above_the_lowest_eV": 1.5, "net_spin_μB": 0, "structure": "One C lies 0.56 Å from the sheet's middle plane, in a hollow, with 3 W at 1.96, 2.00 and 2.55 Å and 1 Se at 1.97 Å. Of the host's atoms, these have drawn apart: Se–W from 2.52 to 3.34 Å."}], "the_same_neutral_atoms_as_another_defect": {"lower_by_eV": {"HSE06": 0.96, "r²SCAN+rVV10": 0.96}, "method": "HSE06", "net_spin_μB": 0, "structure": "One Se lies 1.02 Å outwards and 0.57 Å sideways from a site of Se, with 1 C at 1.82 Å and 1 W at 2.83 Å. From it, that site's other neighbours are 2 W at 3.54 Å. One C lies 0.61 Å inwards and 0.22 Å sideways from a site of Se, with 1 Se at 1.82 Å and 3 W at 2.08 (×2) and 2.18 Å."}, "run_times": ["r²SCAN+rVV10 single point in our DFT code (48 atoms): 22 s on 4 vCPUs (AMD EPYC).", "r²SCAN+rVV10 rough relaxations of the search, up to eight in turn, in our DFT code, 13 runs (49 atoms): 116 to 1,056 s each on 4 vCPUs (AMD EPYC 9755).", "relaxations with a learned potential, and not DFT (49 atoms): 3 s on one shared H100.", "r²SCAN+rVV10 single point in our DFT code, 5 runs (108 to 109 atoms): 74 to 160 s each on 16 vCPUs (AMD EPYC 9755, Intel Xeon, Intel Xeon 6975P-C).", "r²SCAN+rVV10 relaxation in our DFT code, 10 runs (109 atoms): 100 to 330 s each on 16 vCPUs (AMD EPYC 9755, Intel Xeon 6975P-C).", "HSE06 single point in our DFT code (108 atoms): 206 s on 16 vCPUs (Intel Xeon).", "HSE06 relaxation in our DFT code, 9 runs (109 atoms): 13 to 56 s each on one H100.", "r²SCAN+rVV10 search for a lower electronic state in our DFT code, 4 runs (109 atoms): 513 to 811 s each on 16 vCPUs (AMD EPYC 9755).", "HSE06 search for a lower electronic state in our DFT code, 5 runs (109 atoms): 38 to 78 s each on one H100.", "screened hybrid single point in our DFT code (108 atoms): 26 s on one H100.", "screened hybrid single point with a search for a lower electronic state in our DFT code, 3 runs (109 atoms): 45 to 107 s each on one H100.", "rev-vdW-DF2 single point in our DFT code (108 atoms): 39 s on 16 vCPUs (Intel Xeon).", "rev-vdW-DF2 relaxation with a search for a lower electronic state in our DFT code, 3 runs (109 atoms): 115 to 368 s each on 16 vCPUs (AMD EPYC 9755).", "r²SCAN+rVV10 spin–orbit single point in our DFT code (108 atoms): 21 s on one H100.", "r²SCAN+rVV10 spin–orbit single point with a search for a lower electronic state in our DFT code, 3 runs (109 atoms): 20 to 43 s each on one H100."]}